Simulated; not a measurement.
{"formula": "Nb2NiZn", "space_group": "P4/mmm", "property": "electric field gradients and quadrupole couplings", "method": {"name": "r²SCAN", "program": "our DFT code", "known_error": "In our tests on 74 crystals, 83 quadrupole couplings of various elements lay typically 10% from the measured ones, and within 25% four times in five, though small ones can be far off."}, "notes": ["The gradients are for atoms at rest. Vzz is the tensor's principal value of largest size. A coupling is the size of eQVzz/h, for the isotope's tabulated quadrupole moment Q (Stone, IAEA, INDC(NDS)-0833, 2021).", "The gradient at Ni is less sure than the known error says. In our repeats of gradients over 0.3 × 10²¹ V/m² that passed our other checks, our DFT code's and VASP's sizes differed by over a quarter at 17 of 48 sites of Ni and 12 of 44 of Ir, against 4% of all others."], "caution": "Some of these results are doubtful; see the notes after them.", "values": {"sites": {"Nb": {"Vzz_1e21_V_per_m2": 1.21, "asymmetry": 0.0, "Vzz_axis": "along c", "isotope": "93Nb", "quadrupole_coupling_size_MHz": 9.38, "highest_NQR_line_MHz": 1.56}, "Ni": {"Vzz_1e21_V_per_m2": -2.1, "asymmetry": 0.0, "isotope": "61Ni", "quadrupole_coupling_size_MHz": 8.23, "highest_NQR_line_MHz": 4.11}, "Zn": {"Vzz_1e21_V_per_m2": -2.94, "asymmetry": 0.0, "isotope": "67Zn", "quadrupole_coupling_size_MHz": 8.67, "highest_NQR_line_MHz": 2.6}}}, "structure": {"cell": {"a": 2.782, "c": 7.725}, "sites": [["Nb", "2g", 0, 0, 0.2375], ["Ni", "1c", 0.5, 0.5, 0], ["Zn", "1d", 0.5, 0.5, 0.5]], "relaxed_in": "r²SCAN", "starting_structure": "a calculated one from the Alexandria database"}, "ground_state": {"method": "r²SCAN", "program": "our DFT code", "energy_above_hull_meV_per_atom": 102, "magnetic_order": "none"}, "notes_on_the_results": {"notes": ["By Löwdin's projections, Nb's d orbitals hold 4.62 electrons, and dxy + dx²−y² − (dxz + dyz)/2 − dz² is +0.15, with z along the axis of Vzz. These counts move charge from anions to cations, so they compare only between sites with like neighbours, and to about 0.03 electron. A positive imbalance makes Vzz more positive, but uneven p orbitals, which aren't counted, often outweigh it.", "At Ni and Zn, a coarser mesh of k-points may change the gradient by up to a quarter, or by 0.04 × 10²¹ V/m² where it is small."]}, "run_times": {"this_property": ["Our DFT code, r²SCAN single point with electric field gradients (4 atoms, 16,000 k-points): 14 s on 16 vCPUs (AMD EPYC).", "Our DFT code, r²SCAN single point with electric field gradients (4 atoms, 6,300 k-points): 39 s on 4 vCPUs (Intel Xeon).", "Our DFT code, r²SCAN single point (4 atoms, 3,468 k-points): 33 s on 4 vCPUs (Intel Xeon).", "Together these used 8.5 vCPU-minutes."]}}